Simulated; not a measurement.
{"formula": "NaAcCoO4", "space_group": "P2_1/m", "property": "magnetic ground state among collinear orders", "method": {"name": "r²SCAN+U (U = 2.3 eV on Co)", "program": "dft", "known_error": "On oxides and halides with a U in our tests, it told rightly whether a magnet has a net moment or is an antiferromagnet in 158 of 184, missed measured ordered moments by 0.3 μB on average, and gave an order to 10 of 11 that really have none."}, "notes": ["The moments are spins alone, and a site's is that within a sphere whose radius is about 0.4 of its atom's shortest bond.", "A label such as O1 counts that element's sites, in the structure's order.", "The values with spin–orbit coupling rest on a further run, with no atom moved and the spins started along c. All the others leave it out.", "In our tests on oxides, the gap in r²SCAN with a U missed measured ones by 0.5 eV on average, and was about as often too wide as too narrow."], "caution": "Some of these results are doubtful; see the notes after them.", "values": {"magnetic_order": "antiferromagnetic", "kind_of_order_is_decided_in_this_method": true, "net_moment_μB_per_formula_unit": 0.0, "site_moments_μB": {"Co": [2.95, -2.95], "O1": [0.37, -0.37], "O2": [0.44, -0.44], "O3": [0.34, -0.34]}, "with_spin_orbit": {"sizes_of_spin_moments_μB": {"Co": 2.95, "O": 0.37}}, "without_it_on_the_same_k_points": {"sizes_of_spin_moments_μB": {"Co": 2.95, "O": 0.37}}, "list_of_orders": [{"order": "the ground state's order (spins opposed in half of the Co–Co pairs at 4.45 Å, half at 5.80 Å, none at 6.41 Å and all at 7.12 Å)", "energy_meV_per_magnetic_atom": -6.6}, {"order": "spins opposed in half of the Co–Co pairs at 4.45 Å, half at 5.80 Å, none at 6.41 Å and none at 7.12 Å", "energy_meV_per_magnetic_atom": -6.5}, {"order": "spins opposed in half of the Co–Co pairs at 4.45 Å, half at 5.80 Å, all at 6.41 Å and all at 7.12 Å", "energy_meV_per_magnetic_atom": -5.9}, {"order": "spins opposed in half of the Co–Co pairs at 4.45 Å, half at 5.80 Å, all at 6.41 Å and none at 7.12 Å", "energy_meV_per_magnetic_atom": -5.8}, {"order": "parallel spins", "energy_meV_per_magnetic_atom": 0}, {"order": "spins opposed in all of the Co–Co pairs at 4.45 Å, all at 5.80 Å, all at 6.41 Å and none at 7.12 Å", "energy_meV_per_magnetic_atom": 8.5}]}, "structure": {"cell": {"a": 6.407, "b": 5.643, "c": 7.123, "beta": 96.49}, "sites": [["Na", "2e", 0.087, 0.25, 0.1505], ["Co", "2e", 0.8216, 0.25, 0.6639], ["Ac", "2e", 0.3106, 0.25, 0.6044], ["O", "2e", 0.0473, 0.25, 0.8338], ["O", "2e", 0.9124, 0.25, 0.4356], ["O", "4f", 0.3524, 0.5031, 0.3224]], "relaxed_in": "r²SCAN+U (U = 2.3 eV on Co)", "starting_structure": "a calculated one from the Alexandria database"}, "ground_state": {"method": "r²SCAN+U", "program": "dft", "energy_above_hull_meV_per_atom": 172}, "notes_on_the_results": {"notes": ["By their coarse meshes of k-points, the list's energies can be several meV off.", "Spins are opposed in half of the Co–Co pairs at 4.45 Å and in half at 5.31 Å.", "This is the lowest state found from 13 collinear starts. The list's distances and energies, per Co, are from rougher runs with fewer k-points, on the structure relaxed from parallel spins. With the full k-points, and relaxed only where that promised a gain, this state lies 6.5 meV per Co below parallel spins. Relaxing this order promised next to no gain, so its structure is the one to which the parallel start relaxed. The list leaves out further states, from −0.9 up."]}}